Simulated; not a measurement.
{"material": "amorphous SiO₂/largely crystalline HfO₂ with an oxide layer of 75% Sr and 25% Lu", "family": "dipole layers between amorphous silica and largely crystalline hafnia", "design": {"dopant": "Sr", "codopant": "Lu", "share": 25}, "added_cations_1e14_per_cm2": {"Lu": 1.81, "Sr": 5.44}, "method": "Learned potentials made this structure. NEP89 quenched the two films, and PET-MAD relaxed them, and then, with every mass set to 25 u, melted the middle of the stack at 5000 K, held it at 3200 K for 4.5 ps, cooled it to 1400 K in 9 ps and then to 100 K, and relaxed it. r²SCAN at 500 eV (PAW, Γ point, dipole correction) then relaxed it for up to 12 steps, towards 0.12 eV/Å. Atoms tagged 0 stayed where the potentials put them, and those tagged 2 moved as one body. The undoped stacks' and crystalline oxides' values were calculated beforehand in the DFT code, with the same PAW files. A threshold shift is the vacuum step of a blank, which is the same stack with a layer of HfO₂, less this stack's.", "check_against_measurements": "This method missed its check: for six elements, differences between mean shifts were 0.32 V off, where 0.25 was allowed and predicting no change gives 0.44. That supports a large change's direction, and not its size. The other quantities are unchecked. No measured shift was compared for Lu. Measured with Sr alone, in other stacks: the most negative of five caps of unknown dose (Kirsch et al., Applied Physics Letters, 2008), whose shifts were 0.25 to 0.6 V in size (Sivasubramani et al., VLSI Symposium 2007).", "limits": "There is no silicon channel, gate metal or fixed charge, and the layer was put at the interface by hand. The potentials have no explicit long-range electrostatics. PET-MAD's energies favour large dipoles more than r²SCAN's do, so it probably exaggerates differences between layers. The slab's free faces can set its gap. The melt's height is fixed by an assumed volume for each oxide, which the added thickness mostly repeats.", "note": "This is one small glass. Its step scatters from glass to glass by 0.6 to 1.2 V, depending on the layer, so only the mean of many is a prediction. A state's shares are as the DFT code divides it among the atoms, and another division would give other shares.", "zero_of_the_shifts": "The blank only adds HfO₂ to HfO₂, which should shift nothing, yet its vacuum step lies 0.26 ± 0.05 V from that of the stack with no layer, for an unknown cause. So the zero of these shifts is unsure by about that much, and those from the blank were mostly more negative than the measured ones.", "threshold_shift_of_all_cells_V": {"mean": -1.041, "standard_error": 0.085, "cells": 128, "mean_from_the_stack_with_no_layer": -0.776}, "r2SCAN": {"vacuum_step_hafnia_less_silica_eV": -1.951, "slab_gap_eV": 3.922, "highest_filled_state_shares": {"O": 0.93, "Si": 0.04, "Hf": 0.0, "Sr": 0.01, "Lu": 0.02}, "lowest_empty_state_shares": {"O": 0.39, "Si": 0.0, "Hf": 0.61, "Sr": 0.0, "Lu": 0.0}, "threshold_shift_V": -0.435, "largest_force_left_eV_per_angstrom": 0.109, "dopants": {"Lu": {"effective_coordination_number": 4.78, "oxygen_bond_angstrom": 2.167, "share_of_its_oxygens_on_Si": 0.91, "share_of_its_oxygens_on_Hf": 0.27}, "Sr": {"effective_coordination_number": 6.17, "oxygen_bond_angstrom": 2.571, "share_of_its_oxygens_on_Si": 0.65, "share_of_its_oxygens_on_Hf": 0.55}}, "Si_O_Si_bridges": 38, "oxygens_on_one_Si": 20, "O_O_bonds": 0}, "structure_from_the_learned_potentials": {"cell_angstrom": [10.5, 10.5, 29.0], "elements": "O Si Si Si O O O Si O O O Si Si O Si O Si Si Si O Si O O Si O O O Si Si O O O O O Si O O Si O O Si O O O O Si O O Si O O O O Si O Si O O O Si Si O O Si O O O O O O O O Hf O O Hf O O O O Hf O O Hf Hf O Hf O O O Hf O Hf O O O O O Hf O Hf O O O Hf O O Hf O O Hf Hf O O Hf O O O O Hf Hf O O O O Hf O Hf O O Hf O O O Hf O O O Hf O Hf O O Hf O O Sr Sr O O O Lu Sr O Lu O Sr Sr Sr O O", "tags": "11100011111001000110111001011001110001011000001100101011000001110010000121212211121221122211111221212111221211112122221122111122221211222222112111111111111111111", "positions_angstrom": [[6.204, 7.898, 12.37], [3.091, 3.338, 11.11], [6.423, 7.345, 9.067], [1.159, 3.825, 5.892], [6.919, 7.622, 5.908], [6.469, 1.469, 6.129], [9.997, 0.185, 18.613], [9.053, 0.264, 11.658], [1.746, 8.862, 13.263], [7.604, 2.479, 10.442], [4.202, 9.59, 11.33], [8.874, 3.632, 6.218], [10.361, 4.846, 8.393], [3.717, 7.274, 12.791], [3.841, 4.795, 5.696], [1.033, 4.197, 7.479], [7.846, 0.888, 6.807], [7.151, 1.074, 9.855], [4.719, 9.843, 9.793], [4.77, 3.497, 5.297], [7.332, 6.798, 11.828], [10.016, 0.771, 10.294], [1.553, 9.741, 10.522], [8.081, 8.376, 6.792], [1.217, 0.791, 8.129], [10.236, 4.374, 9.862], [1.856, 8.238, 7.31], [4.727, 8.632, 12.607], [0.634, 10.415, 9.393], [8.982, 2.022, 6.511], [10.392, 9.069, 8.761], [7.274, 5.538, 12.846], [5.473, 8.453, 9.67], [8.947, 7.11, 11.906], [2.26, 1.358, 7.026], [3.602, 4.779, 7.295], [3.718, 9.927, 8.519], [6.751, 3.475, 16.41], [2.317, 4.683, 5.104], [9.061, 1.553, 12.618], [3.614, 3.46, 13.437], [7.567, 8.204, 8.351], [1.594, 2.268, 5.877], [10.159, 4.002, 5.266], [4.715, 6.122, 5.374], [6.066, 3.047, 6.18], [1.781, 2.428, 10.945], [5.539, 0.735, 9.758], [0.318, 7.854, 7.785], [0.245, 6.421, 8.559], [4.214, 2.519, 12.084], [8.157, 9.908, 6.25], [0.929, 6.563, 13.183], [4.162, 3.597, 8.237], [9.736, 9.586, 12.431], [2.952, 7.824, 16.574], [7.372, 3.883, 5.656], [3.384, 2.216, 7.838], [7.768, 0.681, 8.392], [3.17, 9.232, 7.143], [5.41, 7.195, 6.384], [3.868, 3.9, 9.794], [6.94, 6.424, 10.278], [2.29, 7.408, 13.656], [5.585, 6.609, 7.899], [2.811, 0.039, 6.25], [2.762, 6.961, 15.176], [9.612, 7.793, 6.664], [8.996, 4.578, 7.54], [4.389, 8.449, 6.452], [5.712, 3.369, 7.752], [7.647, 10.413, 10.937], [4.265, 0.01, 23.468], [4.837, 4.147, 14.162], [5.737, 0.011, 22.083], [3.318, 0.06, 19.778], [2.972, 8.767, 23.84], [8.257, 7.009, 21.888], [9.67, 4.1, 12.9], [7.494, 3.049, 17.901], [0.806, 1.839, 18.484], [8.26, 3.51, 21.89], [8.2, 7.1, 14.832], [4.265, 3.51, 23.47], [6.849, 5.263, 22.374], [4.652, 0.102, 18.068], [6.005, 1.604, 18.474], [5.732, 7.011, 22.081], [0.166, 1.76, 23.891], [0.165, 8.761, 23.893], [5.74, 8.823, 18.257], [1.868, 5.279, 20.222], [8.298, 3.717, 19.656], [6.99, 8.752, 20.211], [7.163, 5.296, 20.328], [3.011, 0.011, 21.882], [5.413, 8.759, 23.896], [1.818, 8.739, 20.096], [9.517, 3.51, 23.471], [2.432, 6.949, 17.896], [1.598, 5.265, 22.369], [10.114, 3.164, 19.34], [4.387, 5.296, 19.561], [7.469, 2.795, 15.166], [1.602, 1.762, 22.367], [0.481, 7.014, 22.078], [4.548, 1.926, 19.833], [6.852, 1.76, 22.376], [4.354, 8.602, 19.678], [7.374, 1.739, 20.139], [8.556, 6.415, 16.598], [8.194, 6.995, 19.711], [5.737, 3.511, 22.084], [9.018, 5.464, 18.64], [1.601, 8.763, 22.366], [0.486, 0.012, 22.077], [0.163, 5.262, 23.893], [5.41, 5.262, 23.896], [9.82, 5.147, 15.591], [3.315, 3.63, 19.834], [9.515, 7.011, 23.47], [8.263, 0.004, 21.89], [7.151, 10.399, 18.199], [9.55, 8.52, 19.796], [7.224, 7.448, 17.965], [8.423, 10.256, 19.786], [3.009, 3.513, 21.886], [9.52, 0.008, 23.47], [8.223, 5.263, 23.844], [8.226, 1.763, 23.845], [0.664, 8.958, 18.337], [2.969, 5.267, 23.84], [1.946, 9.056, 16.583], [4.569, 8.018, 16.788], [6.85, 8.761, 22.374], [3.005, 7.02, 21.884], [0.484, 3.513, 22.078], [2.973, 1.764, 23.839], [4.262, 7.012, 23.469], [5.413, 1.76, 23.896], [3.199, 6.837, 19.802], [10.106, 7.556, 17.348], [8.223, 8.76, 23.846], [9.451, 5.885, 13.634], [5.357, 2.649, 16.846], [1.98, 1.738, 20.319], [9.822, 2.572, 14.809], [5.605, 6.396, 14.662], [2.036, 0.18, 18.337], [4.572, 9.545, 13.879], [2.823, 4.434, 12.316], [10.118, 2.911, 11.188], [0.8, 5.074, 17.68], [2.646, 2.442, 14.214], [0.416, 8.196, 11.646], [6.85, 5.093, 16.39], [3.132, 1.226, 16.222], [6.832, 3.132, 12.739], [2.591, 0.475, 12.514], [2.394, 3.248, 18.167], [0.704, 2.006, 16.584]]}, "structure_after_r2SCAN": {"cell_angstrom": [10.5, 10.5, 29.0], "elements": "O Si Si Si O O O Si O O O Si Si O Si O Si Si Si O Si O O Si O O O Si Si O O O O O Si O O Si O O Si O O O O Si O O Si O O O O Si O Si O O O Si Si O O Si O O O O O O O O Hf O O Hf O O O O Hf O O Hf Hf O Hf O O O Hf O Hf O O O O O Hf O Hf O O O Hf O O Hf O O Hf Hf O O Hf O O O O Hf Hf O O O O Hf O Hf O O Hf O O O Hf O O O Hf O Hf O O Hf O O Sr Sr O O O Lu Sr O Lu O Sr Sr Sr O O", "tags": "11100011111001000110111001011001110001011000001100101011000001110010000121212211121221122211111221212111221211112122221122111122221211222222112111111111111111111", "positions_angstrom": [[6.275, 7.891, 12.406], [3.112, 3.275, 11.108], [6.424, 7.343, 9.061], [1.159, 3.825, 5.892], [6.919, 7.622, 5.908], [6.469, 1.469, 6.129], [10.233, -0.087, 18.534], [9.108, 0.162, 11.625], [1.796, 8.707, 13.217], [7.699, 2.418, 10.446], [4.24, 9.57, 11.356], [8.874, 3.632, 6.218], [10.361, 4.846, 8.393], [3.823, 7.213, 12.767], [3.841, 4.795, 5.696], [1.033, 4.197, 7.479], [7.846, 0.888, 6.807], [7.176, 1.028, 9.86], [4.722, 9.829, 9.799], [4.77, 3.497, 5.297], [7.363, 6.759, 11.815], [10.05, 0.706, 10.273], [1.608, 9.674, 10.468], [8.081, 8.376, 6.792], [1.217, 0.791, 8.129], [10.271, 4.397, 9.875], [1.856, 8.238, 7.31], [4.778, 8.61, 12.63], [0.671, 10.382, 9.372], [8.982, 2.022, 6.511], [10.392, 9.069, 8.761], [7.282, 5.468, 12.788], [5.466, 8.438, 9.669], [8.992, 7.026, 11.872], [2.26, 1.358, 7.026], [3.602, 4.779, 7.295], [3.718, 9.927, 8.519], [6.925, 3.233, 16.338], [2.317, 4.683, 5.104], [9.141, 1.422, 12.607], [3.718, 3.266, 13.418], [7.567, 8.204, 8.351], [1.594, 2.268, 5.877], [10.159, 4.002, 5.266], [4.715, 6.122, 5.374], [6.066, 3.047, 6.18], [1.768, 2.411, 10.933], [5.562, 0.714, 9.778], [0.318, 7.854, 7.785], [0.245, 6.421, 8.559], [4.231, 2.377, 12.012], [8.157, 9.908, 6.25], [1.011, 6.402, 13.089], [4.162, 3.597, 8.237], [9.826, 9.463, 12.327], [3.12, 7.564, 16.475], [7.372, 3.883, 5.656], [3.384, 2.216, 7.838], [7.768, 0.681, 8.392], [3.17, 9.232, 7.143], [5.41, 7.195, 6.384], [3.863, 3.889, 9.8], [6.951, 6.421, 10.268], [2.364, 7.251, 13.582], [5.585, 6.609, 7.899], [2.811, 0.039, 6.25], [2.854, 6.715, 15.082], [9.612, 7.793, 6.664], [8.996, 4.578, 7.54], [4.389, 8.449, 6.452], [5.712, 3.369, 7.752], [7.684, 10.352, 10.92], [4.551, -0.275, 23.367], [4.971, 3.911, 14.136], [6.024, -0.274, 21.982], [3.544, -0.205, 19.669], [3.259, 8.482, 23.739], [8.544, 6.724, 21.788], [9.629, 3.979, 12.817], [7.686, 2.805, 17.818], [1.055, 1.566, 18.332], [8.547, 3.225, 21.789], [8.315, 6.914, 14.792], [4.551, 3.226, 23.37], [7.136, 4.978, 22.273], [4.876, -0.191, 17.985], [6.233, 1.318, 18.365], [6.019, 6.726, 21.98], [0.452, 1.475, 23.79], [0.452, 8.477, 23.792], [5.964, 8.536, 18.17], [2.117, 4.998, 20.132], [8.548, 3.436, 19.551], [7.245, 8.471, 20.116], [7.429, 5.022, 20.233], [3.298, -0.274, 21.781], [5.699, 8.474, 23.795], [2.065, 8.469, 20.007], [9.803, 3.225, 23.37], [2.598, 6.717, 17.811], [1.885, 4.98, 22.268], [10.349, 2.877, 19.205], [4.608, 5.025, 19.421], [7.67, 2.592, 15.093], [1.889, 1.477, 22.266], [0.767, 6.729, 21.977], [4.791, 1.664, 19.719], [7.139, 1.476, 22.275], [4.601, 8.294, 19.585], [7.623, 1.449, 20.031], [8.723, 6.16, 16.511], [8.452, 6.716, 19.61], [6.023, 3.226, 21.983], [9.253, 5.181, 18.525], [1.888, 8.478, 22.265], [0.772, -0.273, 21.976], [0.45, 4.977, 23.792], [5.697, 4.977, 23.796], [9.99, 4.952, 15.467], [3.541, 3.357, 19.713], [9.801, 6.726, 23.369], [8.549, -0.28, 21.789], [7.376, 10.104, 18.099], [9.798, 8.248, 19.709], [7.43, 7.16, 17.892], [8.654, 9.988, 19.678], [3.296, 3.228, 21.786], [9.806, -0.277, 23.369], [8.51, 4.978, 23.743], [8.512, 1.478, 23.744], [0.87, 8.681, 18.258], [3.256, 4.982, 23.739], [2.14, 8.815, 16.456], [4.741, 7.737, 16.685], [7.137, 8.476, 22.273], [3.292, 6.735, 21.783], [0.771, 3.228, 21.977], [3.26, 1.479, 23.738], [4.548, 6.728, 23.368], [5.7, 1.476, 23.795], [3.429, 6.556, 19.7], [10.286, 7.304, 17.269], [8.51, 8.475, 23.746], [9.532, 5.759, 13.54], [5.566, 2.351, 16.752], [2.23, 1.456, 20.21], [10.019, 2.42, 14.708], [5.702, 6.167, 14.614], [2.27, -0.103, 18.226], [4.56, 9.534, 13.9], [2.923, 4.324, 12.377], [10.057, 2.832, 11.086], [1.023, 4.806, 17.513], [2.757, 2.24, 14.191], [0.486, 8.057, 11.54], [6.996, 4.852, 16.328], [3.363, 0.668, 15.976], [6.94, 3.0, 12.749], [2.518, 0.39, 12.452], [2.595, 2.999, 18.066], [0.912, 1.7, 16.446]]}, "run_times": ["melt and quench of 2 cells with the learned potential PET-MAD, 64 runs (161 atoms): 2,335 to 5,266 s each on 4 vCPUs (AMD EPYC, Intel Xeon).", "r²SCAN relaxation, 128 runs (161 atoms): 110 to 1,275 s each on 16 vCPUs (AMD EPYC, Intel Xeon).", "HSE06 single point, 4 runs (161 atoms): 382 to 676 s each on 16 vCPUs (AMD EPYC)."]}